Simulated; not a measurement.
{"what": "The passage of one Sb atom through monolayer h-BN with a four-atom hole (one B and its three neighbours).", "series": ["Metals through monolayer h-BN with a four-atom hole (one B and its three neighbours) (the metal changes)", "Sb through openings in monolayer h-BN (the opening changes)"], "method": "Plane-wave PAW DFT in our DFT code, with a smooth cutoff about 510 eV, Gaussian smearing of 0.01 eV, a dipole correction and a search for lower electronic states at each minimum and top. Structures, and every value that names no other method, are from r²SCAN+rVV10 on Γ alone, at its own lattice constant. The values of HSE06+rVV10, rev-vdW-DF2, RPBE are single points at those structures, and not their own minima or saddles. HSE06's rVV10 has our DFT code's own fitted damping. RPBE has no dispersion. The periodic cell is neutral, with one guest, and the sheet free-standing, with no substrate, metal film or field. Energies are static, with no zero-point or thermal terms, and with collinear spin and no spin–orbit coupling.", "search": "The learned potential PET-MAD-S 1.6 proposed the structures: it dropped the atom on up to ten spots of each face (or of one, where they're alike) and put it at 16 random places in the sheet, all within 3.1 Å of the defect's middle, and relaxed 6 ways through, of which 2 had their minima relaxed in DFT. The minima and tops given here were then relaxed in r²SCAN+rVV10, with every atom free and the cell fixed, the tops by a climbing elastic band. The atom was also dropped into the widest channel in r²SCAN+rVV10 itself. The path is the lowest over all those hops, which may be joined through copies by symmetry. Hops that looked far lower than the highest weren't climbed. No path was tried on which the atom stays behind in place of one of the sheet's, so a lower route may exist.", "lab_check": "The barriers are unchecked, as we found no measured one for a metal's passage through a known opening. Against related measurements, mostly on supported sheets or bulk crystals, r²SCAN+rVV10 missed two of our marks. Taking a top under the free atom's energy plus 0.3 eV as passable, it gave 4 of 5 reported outcomes (3 of them inferred with DFT's help), but not the only one that was blocked, Au at bilayer silica. For K on graphene it gave a binding 46% (0.46 eV) stronger, and a height just over 7% lower, than those on graphite, against marks of 25% and 7%. It met our marks on 6 bond lengths in graphene's holes (1.2% off on average; 4 are EXAFS fits of N-doped carbon powders) and on adatoms' sites and magnetism (5 of 6 right, but not Co's site).", "known_errors": "The search can miss a lower path or minimum. A second one, with other random starts and twice the effort, moved 5 of 58 random cases' barriers by over 0.1 eV: one down by 0.4 eV (53%), and four up by 8 to 14%. Another learned potential led DFT to a barrier over 0.1 eV lower in 2 of 27 (by 4 to 5%), and to such a deeper minimum in 1 of 28 (by 7% of its binding). Cells about twice as large moved 10 barriers by 0.05 eV on average (1.5% of their mean, but 45% of the smallest), and their binding energies by up to 7%, though the cases that depend most on the k-mesh weren't among them. In 4 cases VASP, on the same structures, differed by up to 0.02 eV in the barrier (at most 8%) and up to 0.13 eV in the binding energy (29% of that one).", "definitions": "A minimum counts if the guest has pulled none of the sheet's atoms from its place and lies within 3.9 Å of the defect's axis, or else only where no other was found. A landing is the lowest such one that an atom dropped from that side relaxed into, which can lie within the sheet, or at which the proposed paths stopped at over 0.5 Å from the middle on that side, if the way from there has the same top. A barrier is the path's top over that landing, so it leaves out the energy to get away again afterwards. The binding energy is the free atom's and the empty sheet's, less that of the deepest minimum that counts, which needn't lie on the path. A height is over the sheet's middle plane, as that lies about the atom. The solid metal is rhombohedral Sb.", "empty_sheet": {"cell": "B35N33", "unstrained_lattice_constant_A": 2.499, "faces_are_alike": true, "widest_straight_channel_radius_to_the_nuclei_A": 2.35, "buckling_A": 0.0, "cell_moment_muB": {"r²SCAN+rVV10": 0.0, "HSE06+rVV10": 0.0, "rev-vdW-DF2": 0.0, "RPBE": 0.0}, "highest_filled_and_lowest_empty_level_from_the_upper_vacuum_eV": {"r²SCAN+rVV10": [-6.24, -2.05], "HSE06+rVV10": [-6.78, -1.82]}, "about": "This is the lowest form that was found from starts near the plain cut. One whose atoms have hopped to other sites could be lower.", "largest_move_as_the_opening_relaxed_A": 0.27}, "free_atom_moment_muB": {"r²SCAN+rVV10": 3.0, "HSE06+rVV10": 3.0, "rev-vdW-DF2": 3.0, "RPBE": 3.0}, "energies": {"barrier_from_above_eV": {"r²SCAN+rVV10": 2.52, "HSE06+rVV10": 2.59, "rev-vdW-DF2": 2.57, "RPBE": 2.66}, "binding_energy_eV": {"r²SCAN+rVV10": 1.77, "HSE06+rVV10": 1.85, "rev-vdW-DF2": 1.71, "RPBE": 1.01}, "top_over_the_free_atom_eV": {"r²SCAN+rVV10": 0.75, "HSE06+rVV10": 0.74, "rev-vdW-DF2": 0.86, "RPBE": 1.65}, "deepest_minimum_over_the_solid_metal_eV": {"r²SCAN+rVV10": 1.02}, "top_over_the_solid_metal_eV": {"r²SCAN+rVV10": 3.54}, "deepest_minimum_over_an_adatom_on_the_perfect_sheet_eV": {"r²SCAN+rVV10": -1.61, "HSE06+rVV10": -1.67, "rev-vdW-DF2": -1.54, "RPBE": -1.13}, "top_over_an_adatom_on_the_perfect_sheet_eV": {"r²SCAN+rVV10": 0.91, "HSE06+rVV10": 0.92, "rev-vdW-DF2": 1.03, "RPBE": 1.53}}, "agreement": {"barrier_from_above": "The 4 functionals span 0.14 eV (6% of r²SCAN+rVV10's value), and agree on the sign.", "binding_energy": "The 4 functionals span 0.84 eV (47% of r²SCAN+rVV10's value), and agree on the sign.", "top_over_the_free_atom": "The 4 functionals span 0.91 eV (121% of r²SCAN+rVV10's value), and agree on the sign."}, "rates": {"about": "log₁₀ of the passages a second of an atom at the upper landing, by Arrhenius's law with an assumed, and not calculated, attempt frequency of 10¹³ per second. It leaves out getting away on the far side, and the atom's leaving by easier ways.", "at_100_C": {"r²SCAN+rVV10": -21.0, "HSE06+rVV10": -22.0, "rev-vdW-DF2": -21.7, "RPBE": -22.9, "spread_in_decades": 1.9}, "at_400_C": {"r²SCAN+rVV10": -5.9, "HSE06+rVV10": -6.4, "rev-vdW-DF2": -6.2, "RPBE": -6.9, "spread_in_decades": 1.0}}, "landing_from_above": {"height_A": 1.82, "nearest_neighbours_A": {"B": [2.23, 2.23]}, "guest_hirshfeld_moment_muB": 0.75, "guest_bader_charge_e": 0.12, "sheet_bonds_opened": ["B–B from 2.00 to 2.75 Å"], "largest_move_of_a_sheet_atom_A": 0.68, "cell_moment_muB": {"r²SCAN+rVV10": 1.0, "HSE06+rVV10": 1.0, "rev-vdW-DF2": 1.0, "RPBE": 1.0}, "highest_filled_and_lowest_empty_level_from_the_upper_vacuum_eV": {"r²SCAN+rVV10": [-4.92, -3.49], "HSE06+rVV10": [-5.2, -3.31]}}, "top_of_the_path": {"height_A": -0.06, "nearest_neighbours_A": {"B": [2.17, 2.31]}, "guest_hirshfeld_moment_muB": 0.07, "guest_bader_charge_e": -0.11, "sheet_bonds_opened": ["B–B from 2.00 to 2.97 Å", "B–B from 2.00 to 3.01 Å"], "largest_move_of_a_sheet_atom_A": 1.41, "cell_moment_muB": {"r²SCAN+rVV10": 1.0, "HSE06+rVV10": 1.0, "rev-vdW-DF2": 1.0, "RPBE": 1.0}, "highest_filled_and_lowest_empty_level_from_the_upper_vacuum_eV": {"r²SCAN+rVV10": [-3.8, -2.35], "HSE06+rVV10": [-4.12, -2.14]}, "energy_of_bending_the_sheet_alone_eV": 5.67}, "path": {"about": "From above to below, in r²SCAN+rVV10. Energies count from the landing from above, and the images' include the smearing's entropy.", "steps": [{"minimum_eV": 0.0, "height_A": 1.82, "nearest_neighbours_A": {"B": [2.23, 2.23]}}, {"hop": "climbed", "top_eV": 2.52, "images_height_A": [1.82, 1.68, 1.08, -0.06, -1.4, -1.79, -1.56, -1.56, -1.82], "images_eV": [0.0, 0.36, 1.8, 2.52, 1.08, 0.06, 0.5, 1.69, 0.0], "images_cell_moment_muB": [1.0, 1.0, 1.0, 1.0, 1.0, 1.0, 1.0, 1.0, 1.0], "its_dips_relaxed": [{"minimum_eV": 0.0, "height_A": -1.82, "nearest_neighbours_A": {"B": [2.23, 2.23]}}]}, {"minimum_eV": 0.0, "height_A": -1.82, "nearest_neighbours_A": {"B": [2.23, 2.23]}}], "crosses_this_far_from_the_axis_A": 0.6}, "structures": {"about": "Cartesian positions in Å, from r²SCAN+rVV10, of the guest and of 24 of the sheet's atoms about its way.", "cell": [[14.996, 0.0, 0.0], [-7.498, 12.987, 0.0], [0.0, 0.0, 14.0]], "empty": ["B -1.00 2.13 0.00", "B -2.47 4.30 0.00", "N -1.22 3.57 0.00", "B 1.34 -1.93 0.00", "N 2.48 -2.84 0.00", "B 2.34 -0.19 0.00", "N 3.70 -0.73 0.00", "B 1.00 2.13 0.00", "N 2.26 1.31 0.00", "B 0.00 4.34 0.00", "N 1.22 3.57 0.00", "B 3.76 -2.17 0.00", "B 3.61 2.09 0.00", "B -4.96 -0.01 0.00", "N -3.70 -0.73 0.00", "N -4.93 1.43 0.00", "B -3.76 -2.17 0.00", "N -2.48 -2.84 0.00", "B -2.34 -0.19 0.00", "B -3.61 2.09 0.00", "N -2.26 1.31 0.00", "B 0.00 -4.17 0.00", "B -1.34 -1.93 0.00", "N 0.00 -2.61 0.00"], "landing_from_above": ["Sb -0.99 -0.57 2.04", "B -1.07 2.20 0.01", "B -2.49 4.34 -0.15", "N -1.23 3.63 -0.11", "B 1.37 -2.03 0.01", "N 2.52 -2.88 -0.11", "B 2.33 -0.22 0.02", "N 3.70 -0.75 -0.01", "B 0.98 2.13 0.02", "N 2.24 1.29 0.02", "B 0.00 4.36 -0.06", "N 1.20 3.58 -0.01", "B 3.78 -2.18 -0.06", "B 3.59 2.07 0.00", "B -4.97 0.02 0.12", "N -3.71 -0.68 0.34", "N -4.96 1.46 -0.01", "B -3.70 -2.13 0.32", "N -2.44 -2.88 0.34", "B -2.52 0.13 0.57", "B -3.68 2.17 -0.07", "N -2.38 1.48 0.07", "B 0.04 -4.28 -0.07", "B -1.15 -2.25 0.57", "N 0.09 -2.80 0.06"], "top_of_the_path": ["Sb -0.53 0.15 0.16", "B -1.52 2.31 1.12", "B -2.58 4.37 0.40", "N -1.34 3.63 0.61", "B 1.47 -2.06 -0.42", "N 2.61 -2.92 -0.44", "B 2.47 -0.28 -0.35", "N 3.81 -0.81 -0.35", "B 1.19 1.94 -0.05", "N 2.42 1.22 -0.24", "B -0.05 4.24 0.29", "N 1.15 3.42 0.07", "B 3.87 -2.24 -0.36", "B 3.68 2.04 -0.24", "B -5.02 0.06 0.39", "N -3.72 -0.60 0.46", "N -5.11 1.50 0.45", "B -3.64 -2.05 0.19", "N -2.36 -2.75 -0.03", "B -2.62 0.32 0.75", "B -3.96 2.30 0.76", "N -2.80 1.66 1.25", "B 0.08 -4.27 -0.37", "B -1.05 -2.07 -0.19", "N 0.18 -2.79 -0.39"]}, "run_times": ["relaxation with r²SCAN+rVV10 in our DFT code (2 atoms): 4 s on 8 vCPUs (AMD EPYC).", "starting structures, relaxed by the learned potential PET-MAD-S 1.6 (68 atoms): 52 s on 4 vCPUs (AMD EPYC).", "r²SCAN+rVV10 relaxations in our DFT code, with searches for lower electronic states, 22 runs (68 to 69 atoms): 28 to 167 s each on 16 vCPUs (AMD EPYC).", "a search for resting places and paths, by the learned potential PET-MAD-S 1.6 (69 atoms): 234 s on 8 vCPUs (Intel Xeon).", "r²SCAN+rVV10 climbing elastic band in our DFT code, with a search for lower electronic states at its top, 2 runs (69 atoms): 721 to 746 s each on 16 vCPUs (AMD EPYC).", "single points in our DFT code, with searches for lower electronic states, by r²SCAN+rVV10, rev-vdW-DF2, RPBE, 4 runs (1 to 69 atoms): 40 to 82 s each on 16 vCPUs (AMD EPYC).", "HSE06+rVV10 single point in our DFT code, started from r²SCAN+rVV10's, with searches for lower electronic states, 3 runs (68 to 69 atoms): 15 to 24 s each on one H200.", "single points in our DFT code, with searches for lower electronic states, by r²SCAN+rVV10 (68 atoms): 124 s on 16 vCPUs (AMD EPYC).", "HSE06+rVV10 single point in our DFT code, started from r²SCAN+rVV10's, with searches for lower electronic states (1 atoms): 23 s on one H100.", "r²SCAN+rVV10 relaxation of the solid metal in our DFT code (2 atoms): 12 s on 8 vCPUs (AMD EPYC)."]}